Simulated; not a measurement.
{"formula": "Tl2HfSe3", "space_group": "P2_1/m", "property": "point defect", "of": {"defect": "Tl vacancy", "site": ["Tl", "2e", 0.0639, 0.25, 0.1587]}, "method": {"name": "r²SCAN+rVV10 supercell at one k-point, searched from several starting structures in PBEsol, corrected for its size, and set against HSE06's band edges", "program": "VASP 6.6.1, with our DFT code for the band edges and the permittivity, and pydefect 0.10.1 for the correction"}, "notes": ["The remaining notes are on the crystal's structure and ground state.", "Without spin–orbit coupling, a narrow gap in r²SCAN+rVV10 of a compound of Sb, Te, Hg or Tl can be too wide as well as too narrow.", "With spin–orbit coupling a gap in r²SCAN+rVV10 is usually too narrow, so it needn't be nearer the real one than the gap without."], "caution": "Some of these results are doubtful; see the notes after them.", "structure": {"cell": {"a": 8.146, "b": 3.882, "c": 10.623, "beta": 97.39}, "sites": [["Tl", "2e", 0.0639, 0.25, 0.1587], ["Tl", "2e", 0.7504, 0.25, 0.5038], ["Hf", "2e", 0.4101, 0.25, 0.8345], ["Se", "2e", 0.1307, 0.25, 0.69], ["Se", "2e", 0.4526, 0.25, 0.2891], ["Se", "2e", 0.6913, 0.25, 0.0139]], "relaxed_in": "r²SCAN+rVV10", "starting_structure": "a measured one from the Crystallography Open Database"}, "values": {"host_band_gap_eV": 1.02, "stable_charges": [0, -1], "transition_levels": [{"charges": "0/-1", "above_valence_band_eV": 0.01, "below_conduction_band_eV": 1.02, "kind": "shallow acceptor"}], "formation_energy_with_fermi_level_at_valence_band_top_eV": {"0": 0.22, "-1": 0.23}, "formation_energy_with_fermi_level_in_mid_gap_eV": -0.29, "growth_for_these_energies": {"favours_the_defect": "most", "chemical_potentials_from_elements_at_0_K_eV": {"Tl": -0.74}, "in_equilibrium_with": ["solid HfSe₃ from the Materials Project"]}, "opposite_growth": {"chemical_potentials_from_elements_at_0_K_eV": {"Tl": 0.0}, "in_equilibrium_with": ["elemental Tl"], "adds_to_formation_energy_eV": 0.74}}, "ground_state": {"method": "r²SCAN+rVV10", "program": "our DFT code", "energy_above_hull_meV_per_atom": 0, "magnetic_order": "none"}, "notes_on_the_results": {"notes": ["Charges from +1 to −1 were calculated, in a supercell of 48 atoms whose images lie 11.3 Å apart. There, at one mean-value k-point, away from Γ, VASP relaxed nine defect structures with PBEsol, and then, with r²SCAN+rVV10, the best at each charge that the defect held. A relaxation stops, often at its first step in the second functional, once it is predicted to gain under 4 meV more in the first or 8 meV in the second, and that gain is counted. One that runs out of steps may have up to 50 meV left. The size correction (after Kumagai and Oba) uses a static permittivity of 21 to 29 by axis. Of two sites it is on the one that is lowest at a charge of −1, by 0.19 eV in PBEsol. Its other charges were started only there, and on another site its levels may differ.", "Aligned by the mean electrostatic potential, HSE06's valence-band top lies 0.08 eV below r²SCAN+rVV10's, and its conduction-band bottom 0.20 eV above r²SCAN+rVV10's, whose gap is 0.75 eV with the supercell's settings. These values leave out spin–orbit coupling, which narrows the ground state's gap by 0.13 eV. Unless it is said below, a deep level stays put while those edges move, so its depth changes by that edge's shift.", "The level (0/−1) is shallow: no deeper state of its hole was found by a search that began in PBEsol, and a hydrogen-like model with a calculated band mass of 0.32 free-electron masses binds it by under 0.01 eV.", "At a charge of −1, its 6 nearest Se (at first 3.09 to 3.47 Å away) move about 0.05 Å inwards.", "With the Fermi level at the valence-band top, the formation energy is 1.48 eV at a charge of +1. By these runs that charge is never stable, and in a larger cell the defect may not keep it.", "With the Fermi level less than 0.80 eV below the conduction-band bottom its energy is below zero, so it would form until it had pushed the Fermi level back."], "on_the_method": {"known_error": "This sort of defect wasn't checked systematically, but donors' levels deeper than 0.1 eV were 0.4 eV from measured ones on average, and anion vacancies' 0.6 eV; formation energies were 0.5 eV off for Schottky and Frenkel pairs, nearly all in halides, and a like calculation of neutral oxygen vacancies was 0.8 eV off."}}, "run_times": {"this_property": ["Our DFT code, r²SCAN single point, 2 runs (12 atoms): 16 s (30 k-points) and 35 s (120 k-points) on 4 vCPUs (AMD EPYC).", "Our DFT code, r²SCAN single point with band energies (12 atoms, 72 k-points, bands at 137 k-points): 18 s on 16 vCPUs (AMD EPYC).", "Our DFT code, r²SCAN single point with band energies (12 atoms, 72 k-points, bands at 28 k-points): 30 s on 4 vCPUs (AMD EPYC).", "Our DFT code, HSE06 single point with band energies (12 atoms, 48 k-points, bands at 1 k-point): 3.3 min on 16 vCPUs (AMD EPYC).", "Our DFT code, r²SCAN single point with band energies (12 atoms, 70 k-points, bands at 4 k-points): 19 s on 4 vCPUs (AMD EPYC).", "Our DFT code, r²SCAN DFPT Γ-point phonons, permittivity and Born charges with their ground state (12 atoms, 72 k-points, 270-point k-mesh for the density and further k-points of its own for the field's response): 11 s on one H100 GPU.", "pydefect, finite-size charge corrections, 8 runs: 2 s each on 4 vCPUs, summing to 16 s.", "Its runs, timed or not, include those on the perfect crystal, and any on an element, but not those behind its hull of competing phases."]}}